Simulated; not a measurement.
{"fragment": "CH3CHOH", "formula": "C2H5O", "covered_by": "Br*, 6 in the cell, or 5.3 a nm²", "face": "Mo(110)", "about": "Part of a network of reactions for the thermal atomic layer deposition of Mo on itself. The slab was cut from the crystal at rev-vdW-DF2's lattice (a = 3.149 Å), and is 6.7 Å thick, with its lowest 50% of atoms held. In rev-vdW-DF2's tests of this slab with Cl, CO and an adatom, a finer k-mesh than the energies' moved an energy of adsorption by up to 0.03 eV (1.5%), a wider cell (where the site was the same) by 0.02 eV (0.8%), and more held layers by 0.02 eV (0.9%), where the percentages are of those energies' mean size. ", "method": "Plane-wave PAW DFT in our DFT code. rev-vdW-DF2 made the structures and vibrations, from starts that learned potentials proposed, and r²SCAN+rVV10, optB88-vdW and RPBE are single points on those structures. optB88-vdW is close kin to rev-vdW-DF2, so their agreement shows little. RPBE has no dispersion, so it binds large fragments too weakly, to the slab and to each other. A star marks what is adsorbed. Energies are electronic, with no zero-point energy unless they say so. PET-MAD ran with D3 dispersion. The slab is Mo64, with its lowest 32 atoms held, in a cell of 1.12 nm² by 25 Å, with a dipole correction. Its k-mesh is 2×2 shifted for structures and 3×3 for energies, which are extrapolated from a Gaussian smearing of 0.2 eV. Each energy had a search for lower electronic states. rev-vdW-DF2's also tested for a magnet, and the other methods have spin only where it found one. In a bond or a structure the slab's atoms are marked (s) and the layer's (l), and z is from the slab's highest atom under the layer alone. Atoms count as bonded within 1.22 times the sum of their covalent radii plus 0.1 Å, and hollows of different stacking aren't told apart. Wavenumbers are with the slab held still, so by the reduced mass the stretch of a bond to one of its atoms is too low, by up to about half where that atom is much the lighter. The layer is held still too, so the stretch of a heavy atom's bond to one of its light atoms can be several times too low. The layer's copies are spectators, and whatever the equation names is added to them. Every structure has that same count, which stay whole on the slab but are arranged anew, and its energy is taken against the layer alone, as its own search arranged it, which needn't be the lowest way. What is added can squeeze the spectators into the rest of a small cell, which can cost more than on a wide face at this coverage. Only a metal atom that is added, bare or in a complex, may bond to spectators, and not if one of its ligands is their like. Any other bond to one counts as another species, and so as another step. Whether such a layer would form, or last at a process's temperature, isn't tested here.", "the_layer_alone_in_rev-vdW-DF2": {"copies_by_their_bonds": {"Br to 3 Mo": 6}}, "known_errors": ["Against 9 binding energies of H, O and small molecules on Ru, Rh and Ir, derived from measurements, the mean absolute error was 0.33 eV (29% of the mean size) in rev-vdW-DF2, 0.49 (43%) in r²SCAN+rVV10, 0.33 (29%) in optB88-vdW and 0.29 (25%) in RPBE. In rev-vdW-DF2, all of them were too strong. RPBE's error is mostly that of NH₃ and two alkanes, which it binds too weakly or not at all. In rev-vdW-DF2, 7 differences between them of over 0.2 eV (0.61 on average) were 25% off, and 100% had the right sign. So rev-vdW-DF2 missed our pass mark (0.2 eV and 25%, with differences under 50% off and 85% right in sign). Trends between faces are barely tested. No measured case had a halogen, a precursor or a large ligand, or was on Mo or a compound.", "That check is of clean faces. Among spectators only two values were checked, water's binding among O on Ru and CO's barrier to burning among O on Rh (with 0.44 of a layer, against the measured 0.5), and the mean absolute error was 0.18 eV (20% of the mean size) in rev-vdW-DF2, 0.33 (37%) in r²SCAN+rVV10, 0.18 (21%) in optB88-vdW and 0.27 (30%) in RPBE. These are too few for a pass.", "A lower arrangement may exist. A fragment that is no step's reactant has seldom had such a start.", "Of 161 random states and tops on covered faces, a search twice as long from another seed found one lower by over 0.1 eV for 29 (18%), by 1.12 eV at most, and only a higher one for 25. It found one for 1 of the 2 that had none.", "In 14 random cases with no spin in the narrower cells, VASP's r²SCAN+rVV10 gave the saddles' heights over their two ends within 0.008 eV of this program's on average (1.0% of their mean size), and 0.04 eV at worst."], "search": "The learned potential PET-MAD relaxed 72 starts, and then 32 changes to the lowest. Some were set aside, as it bonded to a spectator (2 starts). Another learned potential relaxed the lowest again. DFT relaxed 5 of the proposed structures.", "reaction": "2 CH4(g) + H2O(g) → CH3CHOH* + 2.5 H2(g)", "its_energy_eV": {"covered": {"rev-vdW-DF2": 1.58, "r²SCAN+rVV10": 1.69, "optB88-vdW": 1.54, "RPBE": 2.97, "range": "1.43 eV, 74% of their mean size (0.15 eV without RPBE)", "signs": "agree"}, "clean": {"rev-vdW-DF2": 0.98, "r²SCAN+rVV10": 1.03, "optB88-vdW": 0.97, "RPBE": 2.14}}, "rise_from_the_clean_face_eV": {"rev-vdW-DF2": 0.59, "r²SCAN+rVV10": 0.66, "optB88-vdW": 0.57, "RPBE": 0.83, "range": "0.26 eV, 39% of their mean size (0.09 eV without RPBE)", "signs": "agree"}, "in_rev-vdW-DF2": {"bonded": "C to 2 Mo; H to 1 Mo; O to 1 Mo", "bonded_on_the_clean_face": "C to 2 Mo; H to 1 Mo; O to 1 Mo", "bonds_to_the_slab_Å": {"C5–Mo(s)": [2.29, 2.42], "H6–Mo(s)": [1.96], "O7–Mo(s)": [2.28]}, "own_bonds_Å": {"C1–H2": 1.1, "C1–H3": 1.11, "C1–H4": 1.1, "C1–C5": 1.52, "C5–H6": 1.16, "C5–O7": 1.5, "O7–H8": 0.98}, "bader_charge_e": -0.49, "bader_charges_e": {"C1": 0.03, "H2": 0.02, "H3": -0.01, "H4": 0.02, "C5": 0.03, "H6": -0.07, "O7": -1.06, "H8": 0.55}, "work_function_eV": {"the_layer_alone": 4.43, "with_it": 4.1}, "wavenumbers_cm-1": "127 149 164 205 231 295 392 449 471 725 954 982 1043 1086 1166 1344 1410 1428 1472 2284 2899 2990 3030 3494", "to_the_nearest_spectators_Å": ["H2–Br(l) 2.68", "H6–Br(l) 2.98", "H4–Br(l) 3.13"], "structure_Å": "C1 0.00 0.00 3.22; H2 1.04 0.02 3.57; H3 -0.64 0.43 4.01; H4 -0.30 -1.05 3.07; C5 -0.18 0.75 1.90; H6 -1.33 0.71 1.79; O7 0.07 2.21 2.12; H8 -0.67 2.63 2.61; Mo(s) -1.41 0.25 -0.12; Mo(s) 1.19 0.25 0.14; Mo(s) 0.23 2.89 -0.05; Br(l) 3.01 1.02 2.06; Br(l) -3.91 2.17 2.10; Br(l) -0.71 -3.98 2.06"}, "run_times": ["a search for a fragment's layers with the learned potential PET-MAD (78 atoms): 1,186 s on 16 vCPUs (AMD EPYC).", "anneals by molecular dynamics, and relaxations with a learned potential, and not DFT (70 atoms): 137 s on one shared H100.", "relaxations with a learned potential, and not DFT, 2 runs (70 to 78 atoms): 1 s each on one shared H100.", "rev-vdW-DF2 relaxation of a slab in our DFT code, 10 runs (70 to 78 atoms): 35 to 248 s each on 16 vCPUs (AMD EPYC, Intel Xeon).", "rev-vdW-DF2 single point on a slab in our DFT code, with a search for lower electronic states, 4 runs (70 to 78 atoms): 18 to 619 s each on 16 vCPUs (AMD EPYC, Intel Xeon).", "a search for a fragment's poses with the learned potential PET-MAD (72 atoms): 450 s on 16 vCPUs (AMD EPYC).", "a search for a fragment's poses among spectators with the learned potential PET-MAD (78 atoms): 304 s on 16 vCPUs (AMD EPYC).", "r²SCAN+rVV10 single point on a slab in our DFT code, with a search for lower electronic states, 2 runs (70 to 78 atoms): 139 to 351 s each on 16 vCPUs (AMD EPYC, Intel Xeon).", "optB88-vdW single point on a slab in our DFT code, with a search for lower electronic states, 2 runs (70 to 78 atoms): 65 to 86 s each on 16 vCPUs (Intel Xeon).", "RPBE single point on a slab in our DFT code, with a search for lower electronic states, 2 runs (70 to 78 atoms): 48 to 80 s each on 16 vCPUs (AMD EPYC, Intel Xeon).", "rev-vdW-DF2 force constants of an adsorbate by finite differences in our DFT code, 2 runs (78 atoms): 577 to 1,136 s each on 16 vCPUs (AMD EPYC, Intel Xeon)."]}